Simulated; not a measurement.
{"subject": "Diffusion of one Hf adatom on monolayer h-BN", "series": ["Adatoms on monolayer h-BN, in which the adatom changes", "Hf adatoms on free-standing monolayers, in which the monolayer changes"], "substrate": "The cell has B₂₅N₂₅ and one adatom, in 12.50 × 12.50 Å at 60°, and is 15.5 Å high. The sheet is free-standing, with no atom held, and its unstrained r²SCAN+rVV10 lattice constant is 2.499 Å. The clean slab was relaxed in each semilocal method, also from one random shake, which found nothing lower by over 0.02 eV.", "method": {"r²SCAN+rVV10": "Plane-wave PAW in the DFT code, with a cutoff of 510 eV (the middle of a smooth one), 2 × 2 k-points centred on Γ, Gaussian smearing of 0.01 eV extrapolated to zero, and a dipole correction. Spin is collinear, with a free moment. Each site and saddle is converged to 0.03 eV/Å on DFT's own forces, and each saddle's DFT curvature along its path is negative or nearly zero, unless a doubt says otherwise. Forces had an SCF tolerance of 1e-6 eV an atom, which is looser than the default. Each energy had the default, and the program's search for lower electronic states.", "rev-vdW-DF2": "Converged in the same way at its own lattice constant (+0.4%), with a cutoff of 510 eV. Its points began at r²SCAN+rVV10's, and it had no search of its own for other sites or paths.", "PBEsol": "Converged in the same way at its own lattice constant (+0.2%), with a cutoff of 510 eV. Its points began at r²SCAN+rVV10's, and it had no search of its own for other sites or paths.", "HSE06+D3(BJ)": "Single points on r²SCAN+rVV10's structures, at 510 eV, with the search for lower electronic states. D3 has its published weights, under which its coefficients can jump along a path, so the barriers are HSE06's without it. Only each route's highest saddle was repeated.", "search": "The learned potential PET-MAD-S v1.6.0 and then PET-OMat-S v1.0.0, corrected to this case's 38 r²SCAN+rVV10 points, proposed the structures. From 6 unlike places it found 4 sites and traced 2 paths between sites. Exchange with the surface's atoms isn't covered. Every energy here is DFT's, but which sites a saddle joins, and the stability of each point in other directions, rest on that corrected potential.", "left_out": "The energies have no zero-point or thermal part, and no spin–orbit coupling. The cell is neutral, and the surface has no defects but those named."}, "known_errors": ["Against 87 measured barriers on flat faces, mostly of metals, r²SCAN+rVV10's median error is 26% (0.08 eV), more often too high than too low, which misses our mark of 20%. Between cases that share an adatom or a substrate and differ by over 0.1 eV, it has the right order in 169 of 186 pairs, with a mean error of 47% of the mean difference. The measurements have errors too, and those of different laboratories sometimes differ severalfold. Only 9 of them aren't on metals (Ge(001), Si(001), TiO2(110), graphene), and there the median error is 31% (0.09 eV), or 26% in PBEsol.", "Against 26 measured adsorption energies of metal atoms, nearly all on metals, r²SCAN+rVV10's median error is 26% (0.53 eV; always guessing the measured median gives 15%), and it binds too strongly in 21. That misses our mark of 10%.", "A harder search from other starts, begun on another potential, was made for 10 random cases of this sort. It changed 1 of 8 barriers by over 0.03 eV (+0.03 eV), and 1 more had a value in only one of the searches. Rearranged structures are only met by chance, and it met one over 0.1 eV below the usual search's lowest in none of those cases. In one its lowest site was 0.4 eV (15%) higher.", "In 5 random cases on sheets, a wider cell changed barriers by a mean of 0.01 eV (2% of their mean size) and at most 0.02 eV, and adsorption energies by a mean of 0.03 eV (1% of their mean size) and at most 0.08 eV. In 1 case the larger cell gave no barrier."], "meanings": "An adsorption energy is from the clean slab and the free atom, and is negative where the atom binds. A barrier for hopping is the highest saddle on the lowest route that was found from the adatom's lowest site to a copy of it, less that site's energy. A structure counts as rearranged, and not as a site, if an atom of the slab has left its place, or if the adatom lies over 2 Å below where it would touch the slab from above (by covalent radii).", "doubts": ["Some of these results are doubtful; see the notes after them."], "energies_eV": {"barrier for hopping, in the easiest direction": {"r²SCAN+rVV10": 0.166, "rev-vdW-DF2": 0.107, "PBEsol": 0.192, "HSE06": 0.088}, "adsorption energy": {"r²SCAN+rVV10": -0.856, "rev-vdW-DF2": -0.789, "PBEsol": -1.066, "HSE06+D3(BJ)": -0.656}}, "agreement_between_methods": ["The barrier for hopping spans 0.104 eV among these 4 methods, or 75% of their mean size.", "The adsorption energy spans 0.410 eV among these 4 methods, or 49% of their mean size.", "They agree on the sign of each energy that more than one of them gives."], "rates_per_second": {"about": "At 25, 100, 250 and 400 °C, for crossing one copy of that saddle from the site that its barrier counts from, by transition-state theory with no tunnelling or recrossing. Every method takes r²SCAN+rVV10's prefactors, which treat the adatom alone, on a held slab, as a quantum harmonic oscillator. The prefactors haven't been checked against measurements, and an error of 0.1 eV in a barrier changes a rate 49-fold at 25 °C and 5.6-fold at 400 °C.", "hopping, in the easiest direction": {"prefactor": "2.2e12, 2.2e12, 2.2e12, 2.2e12 (from vibrations of 1.4, 1.4 and 3.1 THz at the site, and 1.1 and 2.7 THz across the saddle)", "note": "The barrier is under 3 kT from 100 °C in HSE06, and from 250 °C in rev-vdW-DF2, and from 400 °C in r²SCAN+rVV10. The motion is then no longer by separate hops, and the rate is only a scale.", "r²SCAN+rVV10": "3.5e9, 1.3e10, 5.5e10, 1.3e11", "rev-vdW-DF2": "3.4e10, 7.9e10, 2.0e11, 3.5e11", "PBEsol": "1.3e9, 5.6e9, 3.1e10, 8.0e10", "HSE06": "7.2e10, 1.4e11, 3.1e11, 4.8e11", "fastest_over_slowest": "57, 25, 10, 6"}}, "routes_in_r²SCAN+rVV10": {"barrier for hopping, in the easiest direction": "Routes of this height span the whole plane. On the corrected potential one of them has 2 moves, of 1.5 and 1.5 Å, and advances by (1.2, 2.2) Å."}, "sites_and_saddles_in_r²SCAN+rVV10": {"lowest site": {"place": "a hexagon's centre", "nearest_neighbours_A": "3 N at 2.54, 3 B at 2.57", "height_over_the_clean_slab's_outermost_atom_A": 2.13, "most_displaced_atom_of_the_slab": "N, by 0.05 Å", "adatom's_Bader_charge_e": 0.42, "adatom's_Hirshfeld_moment_muB": 1.26, "cell's_moment_muB": 2.0, "highest_filled_and_lowest_empty_level_at_the_sampled_k_points_from_the_vacuum_eV": {"r²SCAN+rVV10": [-3.94, -2.5], "HSE06+D3(BJ)": [-4.09, -2.2]}, "atoms_around_the_adatom_A": "Hf 0.00 0.00 0.00; N 0.00 1.44 -2.10; N 1.25 -0.72 -2.10; N -1.25 -0.72 -2.10; B 0.00 -1.47 -2.10; B 1.27 0.73 -2.11; B -1.28 0.73 -2.11; B 0.00 2.90 -2.10; B 2.51 -1.45 -2.10; B -2.51 -1.45 -2.10; N 2.52 1.45 -2.18; N 0.00 -2.91 -2.17; N -2.52 1.45 -2.18"}, "saddle of the hop": {"energy_over_the_lowest_site_eV": 0.166, "place": "0.5 Å from the site above N", "nearest_neighbours_A": "1 N at 2.38, 1 B at 2.65, 1 B at 2.66", "height_over_the_clean_slab's_outermost_atom_A": 2.4, "most_displaced_atom_of_the_slab": "B, by 0.08 Å", "adatom's_Bader_charge_e": 0.35, "adatom's_Hirshfeld_moment_muB": 1.45, "cell's_moment_muB": 2.0, "highest_filled_and_lowest_empty_level_at_the_sampled_k_points_from_the_vacuum_eV": {"r²SCAN+rVV10": [-3.96, -2.37], "HSE06+D3(BJ)": [-4.14, -2.06]}, "adatom's_rough_share_of_the_motion_along_the_path": 0.94, "atoms_around_the_adatom_A": "Hf 0.00 0.00 0.00; N 0.01 0.48 -2.33; B -1.27 -0.25 -2.32; B 1.28 -0.25 -2.32; B 0.01 1.94 -2.35; N -1.24 -1.69 -2.38; N 1.26 -1.69 -2.38; B 0.01 -2.42 -2.40; N -2.51 0.48 -2.41; N 2.52 0.48 -2.40; N -1.25 2.64 -2.39; N 1.26 2.64 -2.38; B -2.50 1.92 -2.41; B 2.51 1.92 -2.40"}, "other site 1": {"energy_over_the_lowest_site_eV": 0.154, "place": "the site above N", "nearest_neighbours_A": "1 N at 2.36, 2 B at 2.77, 1 B at 2.78", "height_over_the_clean_slab's_outermost_atom_A": 2.45, "most_displaced_atom_of_the_slab": "B, by 0.09 Å", "adatom's_Bader_charge_e": 0.33, "adatom's_Hirshfeld_moment_muB": 1.49, "cell's_moment_muB": 2.0, "highest_filled_and_lowest_empty_level_at_the_sampled_k_points_from_the_vacuum_eV": {"r²SCAN+rVV10": [-3.93, -2.45]}, "atoms_around_the_adatom_A": "Hf 0.00 0.00 0.00; N 0.00 0.01 -2.36; B 1.27 -0.73 -2.36; B -1.27 -0.73 -2.36; B 0.00 1.47 -2.36; N 1.25 -2.17 -2.43; N -1.25 -2.17 -2.43; N -2.51 0.01 -2.43; N 2.51 0.01 -2.43; N -1.25 2.17 -2.43; N 1.26 2.17 -2.43; B 0.00 -2.89 -2.45; B -2.50 1.45 -2.44; B 2.51 1.45 -2.44"}}, "clean_surface": {"band_edges_on_a_Γ_centred_3x3_mesh_from_the_vacuum_eV": {"r²SCAN+rVV10": [-6.04, -0.84], "HSE06+D3(BJ)": [-6.57, -0.9]}, "the_same_at_the_k_points_of_the_adatom's_runs,_which_can_miss_the_edges": {"r²SCAN+rVV10": [-6.23, -0.84], "HSE06+D3(BJ)": [-6.77, -0.9]}}, "free_atom": {"moment_muB": {"r²SCAN+rVV10": 2.0, "rev-vdW-DF2": 2.0, "PBEsol": 2.0, "HSE06+D3(BJ)": 2.0}}, "notes_on_the_results": {"doubts": ["For the saddle of the hop, the program warned in HSE06+D3(BJ) that D3's coefficients switch near this geometry, which affects the adsorption energy."]}, "run_times": ["r²SCAN+rVV10 scan of a sheet's lattice constant in the DFT code (2 atoms): 7 s on 8 vCPUs (AMD EPYC).", "r²SCAN+rVV10 relaxation of a clean slab (50 atoms): 38 s on 16 vCPUs (AMD EPYC).", "search for sites and paths on the learned potential PET-MAD-S v1.6.0 (51 atoms): 65 s on 8 vCPUs (AMD EPYC).", "r²SCAN+rVV10 single points that steer the search in the DFT code, 7 runs (51 atoms): 17 to 29 s each on one H100.", "search for sites and paths on the learned potential PET-OMat-S v1.0.0, corrected to the DFT points so far, 4 runs (51 atoms): 136 to 267 s each on 8 vCPUs (AMD EPYC, Intel Xeon).", "r²SCAN+rVV10 points that settle a minimum, and its search for lower states, in the DFT code, 2 runs (51 atoms): 35 to 37 s each on one H100.", "r²SCAN+rVV10 points that settle a saddle, and its search for lower states, in the DFT code, 2 runs (51 atoms): 42 to 82 s each on one H100.", "r²SCAN+rVV10 single point of a clean slab, with the search for lower states, in the DFT code (50 atoms): 35 s on 16 vCPUs (AMD EPYC).", "r²SCAN+rVV10 states of a free atom in the DFT code (1 atoms): 101 s on 8 vCPUs (AMD EPYC).", "r²SCAN+rVV10 single point of a clean slab, for its band edges, in the DFT code (50 atoms): 6 s on one H200.", "r²SCAN+rVV10 single points for the adatom's vibrations in the DFT code, 2 runs (51 atoms): 21 to 25 s each on one H100.", "rev-vdW-DF2 scan of a sheet's lattice constant in the DFT code (2 atoms): 8 s on 8 vCPUs (AMD EPYC).", "rev-vdW-DF2 relaxation of a clean slab, 2 runs (50 atoms): 7 to 60 s each on 16 vCPUs (AMD EPYC).", "rev-vdW-DF2 single point of a clean slab, with the search for lower states, in the DFT code (50 atoms): 23 s on 16 vCPUs (AMD EPYC).", "rev-vdW-DF2 states of a free atom in the DFT code (1 atoms): 42 s on 8 vCPUs (AMD EPYC).", "rev-vdW-DF2 points that settle a minimum, and its search for lower states, in the DFT code, 2 runs (51 atoms): 22 to 36 s each on one H100.", "rev-vdW-DF2 points that settle a saddle, and its search for lower states, in the DFT code (51 atoms): 39 s on one H100.", "PBEsol scan of a sheet's lattice constant in the DFT code (2 atoms): 7 s on 8 vCPUs (AMD EPYC).", "PBEsol relaxation of a clean slab, 2 runs (50 atoms): 7 to 28 s each on 16 vCPUs (AMD EPYC).", "PBEsol single point of a clean slab, with the search for lower states, in the DFT code (50 atoms): 20 s on 16 vCPUs (AMD EPYC).", "PBEsol states of a free atom in the DFT code (1 atoms): 37 s on 8 vCPUs (AMD EPYC).", "PBEsol points that settle a minimum, and its search for lower states, in the DFT code, 2 runs (51 atoms): 22 to 28 s each on one H100.", "PBEsol points that settle a saddle, and its search for lower states, in the DFT code (51 atoms): 34 s on one H100.", "HSE06+D3(BJ) single point of a clean slab, with the search for lower states, in the DFT code (50 atoms): 27 s on one H200.", "HSE06+D3(BJ) states of a free atom in the DFT code (1 atoms): 104 s on 8 vCPUs (AMD EPYC).", "HSE06+D3(BJ) single point of a clean slab, for its band edges, in the DFT code (50 atoms): 14 s on one H200.", "HSE06+D3(BJ) single points, with the search for lower states, in the DFT code (51 atoms): 48 s on one H100."]}